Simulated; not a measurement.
{"formula": "La3Ti2TaO11", "space_group": "Pmc2_1", "property": "band gap", "method": {"name": "HSE06, without phonons or spin–orbit coupling, but for the values that name the coupling", "program": "dft"}, "notes": ["HSE06's band edges were sought on its k-mesh, at points where the ground state's bands lie at or near their edges, and where its own levels pointed to a narrower gap. So a place that symmetry doesn't fix is usually taken from those bands, and is only rough.", "The change that spin–orbit coupling makes to the gap is from HSE06 made self-consistent with it.", "Coordinates of k are in the reciprocal axes of the conventional cell."], "structure": {"cell": {"a": 3.928, "b": 20.165, "c": 5.601}, "sites": [["La", "2a", 0, 0.0663, 0], ["La", "2a", 0, 0.2564, 0.4187], ["La", "2b", 0.5, 0.3749, 0.9068], ["Ti", "2b", 0.5, 0.077, 0.4987], ["Ti", "2b", 0.5, 0.2061, -0.0382], ["Ta", "2a", 0, 0.4375, 0.4509], ["O", "2a", 0, 0.0631, 0.5296], ["O", "2a", 0, 0.1943, 0.0025], ["O", "2a", 0, 0.3545, 0.6584], ["O", "2a", 0, 0.3806, 0.1817], ["O", "2a", 0, 0.4775, 0.7956], ["O", "2b", 0.5, 0.0143, 0.2392], ["O", "2b", 0.5, 0.1167, 0.8191], ["O", "2b", 0.5, 0.1485, 0.312], ["O", "2b", 0.5, 0.2562, 0.6978], ["O", "2b", 0.5, 0.2783, 0.1752], ["O", "2b", 0.5, 0.4364, 0.4844]], "relaxed_in": "r²SCAN", "starting_structure": "a calculated one from the Materials Project"}, "values": {"band_gap_eV": 4.41, "gap_type": "indirect", "valence_top_at": "near k = (0.5, 0, 0.33)", "conduction_bottom_at": "Γ", "least_direct_gap_eV": 4.53, "least_direct_gap_at": "Γ", "band_gap_with_spin_orbit_eV": 4.41, "least_direct_gap_with_spin_orbit_eV": 4.52}, "ground_state": {"method": "r²SCAN", "program": "dft", "energy_above_hull_meV_per_atom": 7, "band_gap_eV": 3.3, "band_gap_with_spin_orbit_eV": 3.29, "magnetic_order": "none"}, "notes_on_the_results": {"on_the_method": {"known_error": "In our tests on 35 oxides of early transition metals to which it gave over 4 eV, HSE06's gap was always wider than the measured one, mostly an edge of absorption, by 1.0 eV on average."}}, "run_times": {"this_property": ["HSE06 single point with band energies, 2 runs (34 atoms): 37 s (15 k-points, bands at 1 k-point) and 65 s (18 k-points, bands at 7 k-points) on 16 vCPUs (AMD EPYC).", "HSE06+SOC single point with band energies (34 atoms, 15 k-points, bands at 1 k-point): 2.2 min on 32 vCPUs (AMD EPYC).", "Together these used 99 vCPU-minutes."]}}